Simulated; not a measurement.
{"property": "migration barrier, by several methods", "host": "In2O3", "host_structure": "bixbyite", "defect": "interstitial N", "charge": 3, "unpaired_electrons": 0, "definition": "The highest point of the lowest path that was found on which the guest can travel without end in at least one direction, counted from the defect's lowest form (a form is a relaxed local minimum), at a fixed charge and spin. As for diffusion in equilibrium, the path needn't pass through that form, though a guest that starts there has to get out of it first. The guest may take a host atom's site while that atom stays beside it (within 3.3 Å for the lowest form, unless the path has a lower one, and about 4.7 Å on the way, or 0.3 Å more in the larger cell). It leaves out the energy to form the defect, and any trapping at others. That path is r²SCAN's, for travel in all three dimensions. A rough first look in r²SCAN tried the charges +3, +1, −1 and −3, and set aside −3, for which it had no lowest form that held its carriers. This one was taken as the lowest of the rest over part of the gap. It needn't be the stable one at a given Fermi level.", "in_every_method": "The structures are r²SCAN's, in fixed supercells on the host's r²SCAN lattice, and the other methods' values are at those. A method shares the doubts of those that it builds on. There is no zero-point, thermal or spin–orbit term, and the two functionals have no added dispersion term. The values are for supercells with no spin polarisation, and a state with opposite moments on two parts of the defect can be lower. A charged cell has a uniform background, and no correction, which would nearly cancel in a barrier.", "check_against_measurements": "The only measured barriers of interstitials in oxides were of H, Li and He in TiO₂, SnO₂ and In₂O₃. The methods agreed far better with each other than with those. The search can miss a lower form or path, which no later method would mend, and a measured barrier can include trapping or be along a harder direction.", "methods": [{"method": "r²SCAN", "program": "dft", "how": "Plane-wave PAW DFT, on the host's r²SCAN lattice, with the supercell fixed and all atoms free. Forms were relaxed from many starts and joined by climbing-image elastic bands, in r²SCAN at 420 eV, in 80 sites with one mean-value k-point. The search then went on from its low forms and hops in 320 sites with one mean-value k-point. In all it took 138 relaxations and 93 bands in r²SCAN. r²SCAN's barrier is from single points on the deciding structures, at 520 eV with 2×2×2 k-points. Those runs were made earlier, and aren't among the times below.", "known_error": "It missed 5 measured barriers in oxides by 0.42 eV on average (at worst 1.16 too low).", "barrier_eV": 0.92}, {"method": "HSE06", "program": "dft", "how": "r²SCAN's value, plus the change from r²SCAN to HSE06 in self-consistent single points, in 80 sites at 520 eV with one mean-value k-point.", "known_error": "It missed 5 measured barriers in oxides by 0.44 eV on average (at worst 1.17 too low).", "barrier_eV": 1.01}, {"method": "RPA+ on r²SCAN's orbitals", "program": "dft", "how": "r²SCAN's value, plus the change from r²SCAN to exact exchange with random-phase correlation and a local short-range correction, evaluated once on r²SCAN's orbitals. That is for the whole cell of 80 sites at 500 eV, without the cores' correlation, at the one k-point (½, ½, 0).", "known_error": "It missed 5 measured barriers in oxides by 0.47 eV on average (at worst 1.16 too low). Another k-point moved its change by up to 0.24 eV in a test with a small gap, and by 0.03 or less in four others.", "barrier_eV": 0.93, "each_run_with_its_scf": ["21.8 minutes on 32 vCPUs, with 20 GiB", "23.5 minutes on 32 vCPUs, with 20 GiB"]}, {"method": "RPA+ on HSE06's orbitals", "program": "dft", "how": "HSE06's value, plus the change from HSE06 to exact exchange with random-phase correlation and a local short-range correction, evaluated once on HSE06's orbitals. That is for the whole cell of 80 sites at 500 eV, without the cores' correlation, at the one k-point (½, ½, 0).", "known_error": "It missed 5 measured barriers in oxides by 0.47 eV on average (at worst 1.16 too low). Other k-points moved its change by up to 0.05 eV in five hops in Si and Ge.", "barrier_eV": 0.98, "each_run_with_its_scf": ["42.4 minutes on 32 vCPUs, with 27 GiB", "23.2 minutes on 32 vCPUs, with 27 GiB"]}, {"method": "CCSD(T) embedded in RPA+", "program": "dft", "how": "The value in RPA+ on HSE06's orbitals, plus the change when coupled cluster with singles, doubles and perturbative triples replaces it for 74 electrons on and around 1 N, 4 O and 4 In, in the same cell and at the same k-point. It keeps about 8 to 11 virtual natural orbitals for each occupied one, with an MP2 correction for more. The rest of the crystal stays in RPA+.", "known_error": "It missed 5 measured barriers in oxides by 0.46 eV on average (at worst 1.13 too low). A larger region or more virtual orbitals moved it by up to 0.03 eV in five simple closed-shell hops.", "barrier_eV": 0.99, "each_run_with_its_scf_and_rpa": ["91.7 minutes on 32 vCPUs, with 43 GiB", "101.0 minutes on 32 vCPUs, with 43 GiB"]}], "warnings_in_those_runs": {"correlation_precision": "With these settings, the correlated method runs partly below double precision."}, "structures": {"about": "r²SCAN's places in the smaller cell, in Å, of the atoms near the change, at the minimum and then at the saddle, where like atoms are paired by nearness. The saddle needn't lie beside the minimum, so the arrows needn't show a single hop, and an atom's periodic image may be nearer to the guest than the place that is shown. A star marks CCSD(T)'s region.", "unit_cell_ang": [[10.157, 0.0, 0.0], [0.0, 10.157, 0.0], [0.0, 0.0, 10.157]], "supercell_ang": [[0.0, 10.157, 0.0], [10.157, 0.0, 0.0], [0.0, 0.0, -10.157]], "atoms": ["N* 0.00 0.00 0.00 → 1.06 0.34 -1.51", "O* 1.33 0.75 -3.52 → 1.29 0.50 -2.83", "O* -0.47 0.71 -0.94 → -0.27 0.51 -1.29", "O* 0.47 0.71 0.94 → 0.95 0.74 1.26", "O* 1.46 -1.64 -1.28 → 1.29 -1.35 -1.27", "In* 2.88 1.90 -2.56 → 3.00 1.96 -2.45", "In* 0.00 -0.81 -2.73 → -0.43 -1.10 -2.96", "In* 0.00 1.58 -5.08 → -0.16 1.66 -5.23", "In* 2.58 -0.62 -4.75 → 2.60 -0.70 -4.74", "O -1.46 -1.64 1.28 → -1.43 -1.61 1.22", "In 2.75 -0.85 0.22 → 2.58 -0.57 0.39", "In 0.00 2.73 0.00 → 0.09 2.32 0.09", "O 1.35 3.07 -1.59 → 1.39 3.09 -1.58", "O 3.74 0.32 -1.23 → 3.81 0.33 -1.16", "O -1.42 0.36 -3.81 → -1.45 0.39 -3.96", "O 4.12 0.71 -3.97 → 4.01 0.71 -3.93", "In 0.00 -2.83 0.00 → -0.01 -2.81 0.04", "O 1.04 -2.02 -4.07 → 1.02 -2.05 -4.04", "O -1.37 -1.96 -1.53 → -1.45 -2.12 -1.51", "O 1.37 -1.96 1.53 → 1.35 -2.02 1.53", "O 1.43 0.36 -6.35 → 1.36 0.39 -6.03", "In 0.00 -0.80 2.73 → 0.01 -0.66 2.60", "In -2.75 -0.85 -0.21 → -2.70 -0.82 -0.23"]}, "run_times": ["r²SCAN single point, in the DFT code, 2 runs (81 atoms): 9 s each on 16 vCPUs (AMD EPYC).", "HSE06 single point, in the DFT code, 2 runs (81 atoms): 38 to 42 s each on 16 vCPUs (AMD EPYC).", "RPA+ single point on r²SCAN's orbitals, in the DFT code, 2 runs (81 atoms): 1,309 to 1,413 s each on 32 vCPUs (AMD EPYC).", "RPA+ single point on HSE06's orbitals, in the DFT code, 2 runs (81 atoms): 1,393 to 2,542 s each on 32 vCPUs (AMD EPYC, Intel Xeon).", "CCSD(T) within RPA+ single point on HSE06's orbitals, in the DFT code, 2 runs (81 atoms): 5,506 to 6,065 s each on 32 vCPUs (AMD EPYC)."]}